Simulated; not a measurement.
{"formula": "KNaCe2Se4", "space_group": "P2/m", "property": "magnetic ground state among collinear orders", "method": {"name": "r²SCAN+rVV10", "program": "dft", "known_error": "On compounds of Ce, Yb and the actinides in our tests, it told rightly whether a magnet has a net moment or is an antiferromagnet in 29 of 41, and gave moments to 30 of 43 that have no magnetic order. Its competing phases and elements may have used any of our builds. Put on one zero, their energies agreed within 0.13 meV per atom in nine of ten, but about one magnetic run in fifty ended in another state."}, "notes": ["The moments are spins alone, and a site's is that within a sphere whose radius is about 0.4 of its atom's shortest bond.", "A label such as Ce1 counts that element's sites, in the structure's order.", "r²SCAN leaves the 4f electron of trivalent Ce at the Fermi level, which can make an insulator a metal. A partly filled 4f shell has several states in r²SCAN, and a calculation can end in one that is up to 0.1 eV per atom above the lowest.", "The moment on Ce is the spin alone, without the orbital moment, which opposes the spin and is usually larger."], "caution": "Some of these results are doubtful; see the notes after them.", "structure": {"cell": {"a": 7.521, "b": 4.341, "c": 7.653, "beta": 109.2}, "sites": [["K", "1a", 0, 0, 0], ["Na", "1e", 0.5, 0.5, 0], ["Ce", "1f", 0, 0.5, 0.5], ["Ce", "1g", 0.5, 0, 0.5], ["Se", "2m", 0.2461, 0, 0.7271], ["Se", "2n", 0.2622, 0.5, 0.2777]], "relaxed_in": "r²SCAN+rVV10", "starting_structure": "a calculated one from the Alexandria database"}, "values": {"magnetic_order": "antiferromagnetic", "kind_of_order_is_decided_in_this_method": false, "net_moment_μB_per_formula_unit": 0.0, "site_moments_μB": {"Ce1": [1.02, -1.02], "Ce2": [1.01, -1.01]}, "list_of_orders": [{"order": "the ground state's order (spins opposed in all of the Ce1–Ce1 pairs at 4.34 Å, all of the Ce2–Ce2 pairs at 4.34 Å, half of the Ce1–Ce2 pairs at 4.34 Å and half at 7.65 Å)", "energy_meV_per_magnetic_atom": -0.3}, {"order": "spins opposed in none of the Ce1–Ce1 pairs at 4.34 Å, all of the Ce2–Ce2 pairs at 4.34 Å, half of the Ce1–Ce2 pairs at 4.34 Å and half at 7.65 Å", "energy_meV_per_magnetic_atom": -0.2}, {"order": "spins opposed in all of the Ce1–Ce1 pairs at 4.34 Å, none of the Ce2–Ce2 pairs at 4.34 Å, half of the Ce1–Ce2 pairs at 4.34 Å and half at 7.65 Å", "energy_meV_per_magnetic_atom": -0.2}, {"order": "parallel spins", "energy_meV_per_magnetic_atom": 0}]}, "ground_state": {"method": "r²SCAN+rVV10", "program": "dft", "energy_above_hull_meV_per_atom": 15}, "notes_on_the_results": {"notes": ["By their coarse meshes of k-points, the list's energies can be several meV off.", "The lowest orders that were compared lie within 1 meV per magnetic atom of each other, so in this method the crystal would order only below about 10 K, if at all, unless other pairs of spins couple more strongly.", "The magnetic order is undecided, since the lowest states are too close to rank with confidence. One of them has a net moment of 2.0 μB per formula unit, and the values are for another. Spins are opposed in all of the Ce1–Ce1 pairs at 4.34 Å and in all of the Ce2–Ce2 pairs at 4.34 Å. The spins form (010) layers 2.2 Å apart, two up and two down.", "This is the lowest state found from nine collinear starts. The list's distances and energies, per Ce, are from rougher runs with fewer k-points, on the structure relaxed from parallel spins. With the full k-points, and relaxed only where that promised a gain, this state lies 0.3 meV per Ce below parallel spins. Relaxing this order promised next to no gain, so its structure is the one to which the parallel start relaxed. The gap depends on the order: in r²SCAN+rVV10 and on the same k-points, another state, with a net moment of 2.0 μB per formula unit, has a gap that is 0.07 eV narrower. The list leaves out further states, from −0.2 up.", "Beside the open 4f shell of trivalent Ce, the gap in r²SCAN+rVV10 usually opens at the 4f levels, and one of this size was typically a third of HSE06's in our tests."]}}